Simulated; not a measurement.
{"formula": "YTi2TaO8", "space_group": "C2/m", "property": "relaxed structure and formation energy", "method": {"name": "r²SCAN", "program": "dft", "known_error": "On oxides and halides in our tests, it missed measured formation enthalpies by 0.07 eV per atom and volumes by 1% on average. Its competing phases and elements may have used any of our builds. Put on one zero, their energies agreed within 0.13 meV per atom in nine of ten, but about one magnetic run in fifty ended in another state."}, "notes": ["A learned potential took the relaxation's first steps, and DFT finished it. No distortion of lower symmetry was looked for, except any that an order of spins or orbitals brings, so the crystal may be unstable against one.", "The values with spin–orbit coupling rest on a further run, with no atom moved. All the others leave it out.", "The hull is built from a list of measured and predicted phases of these elements, in the same method. Most of those were relaxed by a learned potential and then loosely by DFT, which in a few left the potential's cell as it was.", "In our tests the cohesive energies of 22 transition metals missed by 0.4 eV per atom on average, and a compound carries its elements' errors in proportion.", "A label such as O1 counts that element's sites, in the structure's order.", "The formation energy is relative to hcp Y (ferromagnetic in r²SCAN, unlike the real metal; the moments lower that metal by about 40 meV per Y atom), ω-Ti (lower in r²SCAN than its usual form), bcc Ta and O₂ molecules.", "Our list of phases has no other structure of this formula, so none was compared.", "The gap in r²SCAN is typically 20 to 30% too narrow, by our tests."], "values": {"formation_energy_eV_per_atom": -3.349, "energy_above_hull_meV_per_atom": 98, "cohesive_energy_eV_per_atom": 7.03, "band_gap_eV": 2.8, "gap_is_direct": false, "least_direct_gap_eV": 2.93, "density_g_per_cm3": 5.73, "volume_Å3_per_atom": 11.93, "magnetic_order": "none", "formation_energy_with_spin_orbit_eV_per_atom": -3.348, "band_gap_with_spin_orbit_eV": 2.8, "least_direct_gap_with_spin_orbit_eV": 2.93, "dimensions_of_bonding": 3, "is_polar": false, "nearest_neighbours_Å": {"Ti–O": 1.82, "Ta–O": 1.97, "Y–O": 2.22}, "neighbours": {"Y": "6 O (2 at 2.22 and 4 at 2.23 Å) [YO₆ octahedron, angles 75 to 105°]", "Ti": "6 O at 1.82 to 2.38 Å [TiO₆ octahedron, uneven bonds, angles 74 to 109°]", "Ta": "6 O (4 at 1.97 and 2 at 2.03 Å) [TaO₆ octahedron]", "O1": "2 Ti at 1.89 and 2.38 Å and 1 Ta at 2.03 Å", "O2": "2 Ti at 1.82 and 2.16 Å and 1 Y at 2.22 Å", "O3": "1 Ti at 1.94 Å, 1 Ta at 1.97 Å (Ti–O–Ta 139°) and 1 Y at 2.23 Å"}, "shortest_distances_of_other_pairs_Å": {"Ti–Ti": 3.18, "Y–Ta": 3.19, "Ti–Ta": 3.54, "Y–Ti": 3.61}, "lowest_mixture_of_other_formulas": [{"formula": "YTiTaO6", "space_group": "P2_1/c", "share_of_atoms": 0.75, "formation_energy_eV_per_atom": -3.487, "structure_is_by_analogy": true}, {"formula": "TiO2", "space_group": "I4_1/amd", "share_of_atoms": 0.25, "formation_energy_eV_per_atom": -3.326, "structure_is_from": "the Materials Project"}], "energy_above_that_mixture_meV_per_atom": 98}, "structure": {"cell": {"a": 6.847, "b": 6.554, "c": 6.383, "beta": 91.8}, "sites": [["Y", "2a", 0, 0, 0], ["Ti", "4i", 0.4675, 0, 0.7521], ["Ta", "2c", 0, 0, 0.5], ["O", "4i", 0.296, 0, 0.5141], ["O", "4i", 0.3232, 0, 0.9866], ["O", "8j", 0.001, 0.2073, 0.7235]], "relaxed_in": "r²SCAN", "before_relaxation": {"source": "a calculated one from the Alexandria database", "space_group": "C2/m", "cell": {"a": 7.017, "b": 6.576, "c": 6.487, "beta": 93.04}, "sites": [["Y", "2a", 0, 0, 0], ["Ti", "4i", 0.4583, 0, 0.7565], ["Ta", "2c", 0, 0, 0.5], ["O", "4i", 0.2891, 0, 0.5239], ["O", "4i", 0.3217, 0, 0.987], ["O", "8j", 0, 0.2079, 0.7239]]}}, "notes_on_the_results": {"notes": ["Through its 6 O, Y shares edges with 2 Ta, and corners with 8 Ti. Through its 6 O, Ti shares edges with 2 Ti, and corners with 4 Y and 4 Ta. Through its 6 O, Ta shares edges with 2 Y, and corners with 8 Ti.", "The TiO₂ in the mixture lies 14 meV per atom below its usual form, which is in space group P4_2/mnm (COD 9001681).", "No moments survive from a start with parallel spins.", "The band gap is indirect, from Γ to the zone-boundary point k = (0.5, 0.5, 0). The least direct gap lies at Γ. Here k is in the reciprocal axes of the conventional cell."]}, "run_times": {"relaxation_and_ground_state": ["The learned potential PET-MAD, first guess at the structure, which DFT may not use (12 atoms): 15 s on 4 vCPUs (AMD EPYC).", "r²SCAN single point, 3 runs (12 atoms): from 5 s (45 k-points) to 15 s (256 k-points) on 4 vCPUs (AMD EPYC), summing to 31 s.", "r²SCAN relaxation (12 atoms, 64 k-points, 6 steps): 12 s on 4 vCPUs (AMD EPYC).", "r²SCAN single point with band energies (12 atoms, 64 k-points, bands at 149 k-points): 10 s on 16 vCPUs (AMD EPYC).", "r²SCAN single point with band energies (12 atoms, 64 k-points, bands at 36 k-points): 11 s on 4 vCPUs (AMD EPYC).", "r²SCAN+SOC single point with band energies (12 atoms, 45 k-points, bands at 11 k-points): 9 s on 16 vCPUs (AMD EPYC).", "Together these used 9.7 vCPU-minutes."]}}